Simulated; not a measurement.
{"formula": "InSe", "space_group": "R3m", "property": "Seebeck coefficient against doping and temperature", "of": {"carriers": "electrons"}, "method": {"name": "Boltzmann equation at a constant relaxation time, on HSE06's bands with spin–orbit coupling, as our own script fitted them to its levels and r²SCAN's", "program": "The DFT code and BoltzTraP2 26.3.1", "known_error": "In our tests on 16 doped crystals with gaps under 1 eV in r²SCAN, it missed 66 measured coefficients by 20 μV/K in the median, and nine in ten by under 70. Our checks add no k-points between the lines that a note describes, so a value can occasionally be off by several times what they show, above all where many bands cross near an edge, as in a supercell."}, "notes": ["Each mass is that of one parabolic band with as many electrons and the same conductivity or Seebeck coefficient.", "The values without an axis are for grains of all orientations side by side.", "While one sign of carrier conducts, the coefficient depends on how the relaxation time changes with energy, and not on its length. The second set of values has scattering in proportion to the density of states, which in doped crystals missed measurements by more, nearly always falling short, and sometimes had the wrong sign.", "Doping only moves the Fermi level in the static crystal's bands, which is crude at 10²¹ per cm³. Phonon drag and polarons are left out, and whether the crystal can be so doped or so heated isn't calculated."], "caution": "Some of these results are doubtful; see the notes after them.", "structure": {"cell": {"a": 4.019, "c": 25.252}, "sites": [["In", "3a", 0, 0, 0], ["In", "3a", 0, 0, 0.1103], ["Se", "3a", 0, 0, 0.2832], ["Se", "3a", 0, 0, 0.4938]], "relaxed_in": "r²SCAN+rVV10", "starting_structure": "a calculated one from the Materials Project"}, "values": {"net_doping_per_cm3": [1e+18, 1e+19, 1e+20, 1e+21], "seebeck_coefficient_microvolt_per_K": {"300 K": [-231, -81, -22, null], "600 K": [-321, -144, -51, null], "900 K": [-379, -194, -91, null]}, "seebeck_coefficient_with_scattering_by_density_of_states_microvolt_per_K": {"300 K": [-185, -48, -4, null], "600 K": [-267, -96, -3, null], "900 K": [-318, -134, -8, null]}, "seebeck_coefficient_by_axis_microvolt_per_K": {"a": {"300 K": [-233, -82, -23, null], "600 K": [-323, -146, -53, null], "900 K": [-382, -198, -96, null]}, "c": {"300 K": [-229, -78, -20, null], "600 K": [-317, -140, -48, null], "900 K": [-374, -189, -82, null]}}, "conductivity_over_relaxation_time_1e18_per_ohm_m_s": {"300 K": [0.21, 2.0, 13, null], "600 K": [0.2, 1.9, 13, null], "900 K": [0.18, 1.7, 12, null]}, "conductivity_over_relaxation_time_by_axis_1e18_per_ohm_m_s": {"a": {"300 K": [0.19, 1.8, 13, null], "600 K": [0.18, 1.7, 13, null], "900 K": [0.17, 1.6, 12, null]}, "c": {"300 K": [0.26, 2.3, 14, null], "600 K": [0.23, 2.1, 14, null], "900 K": [0.21, 2.0, 13, null]}}, "undoped_seebeck_coefficient_microvolt_per_K": {"600 K": -413, "900 K": -289}, "undoped_seebeck_coefficient_with_scattering_by_density_of_states_microvolt_per_K": {"600 K": -918, "900 K": -624}, "undoped_seebeck_coefficient_by_axis_microvolt_per_K": {"a": {"600 K": -825, "900 K": -560}, "c": {"600 K": -24, "900 K": -15}}, "undoped_conductivity_over_relaxation_time_1e18_per_ohm_m_s": {"600 K": 5.5e-05, "900 K": 0.0037}, "undoped_conductivity_over_relaxation_time_by_axis_1e18_per_ohm_m_s": {"a": {"600 K": 4e-05, "900 K": 0.0028}, "c": {"600 K": 8.5e-05, "900 K": 0.0056}}, "undoped_carriers_of_each_sign_per_cm3": {"600 K": 200000000000000.0, "900 K": 1.5e+16}, "fermi_level_above_the_conduction_band_bottom_eV": {"300 K": [0.0, 0.12, 0.48, null], "600 K": [-0.06, 0.1, 0.46, null], "900 K": [-0.14, 0.07, 0.43, null]}, "conductivity_mass_in_electron_masses": {"300 K": [0.13, 0.14, 0.21, null], "600 K": [0.14, 0.15, 0.21, null], "900 K": [0.15, 0.16, 0.23, null]}, "seebeck_mass_in_electron_masses": {"300 K": [0.13, 0.13, 0.16, null], "600 K": [0.13, 0.13, 0.19, null], "900 K": [0.14, 0.14, 0.23, null]}, "highest_power_factor_over_relaxation_time_1e10_W_per_m_K2_s": {"300 K": 1.4, "600 K": 4.0, "900 K": 14}, "doping_at_that_power_factor_per_cm3": {"300 K": 4e+18, "600 K": 1e+20, "900 K": 1e+20}, "seebeck_coefficient_at_that_power_factor_microvolt_per_K": {"300 K": -136, "600 K": -52, "900 K": -94}, "with_a_coefficient_of_at_least_100_microvolt_per_K": {"highest_power_factor_over_relaxation_time_1e10_W_per_m_K2_s": {"600 K": 3.8, "900 K": 7.9}, "doping_at_that_power_factor_per_cm3": {"600 K": 1e+19, "900 K": 5e+19}, "seebeck_coefficient_at_that_power_factor_microvolt_per_K": {"600 K": -134, "900 K": -101}}, "gap_of_these_bands_eV": 1.13}, "ground_state": {"method": "r²SCAN+rVV10", "program": "dft", "energy_above_hull_meV_per_atom": 0, "magnetic_order": "none"}, "notes_on_the_results": {"notes": ["The bands are r²SCAN's, corrected by a fit to HSE06's own levels at 58 k-points. Near the edges the fit misses a point that is left out of it by about 1 meV, on average.", "The bands have a gap of 1.13 eV, against a gap of 0.81 eV in r²SCAN with spin–orbit coupling.", "Within 0.3 eV of their bottom, the conduction bands have minima at the zone-boundary point k = (0, 0, 1.5) (one valley). Here k is in the reciprocal axes of the conventional cell. Valleys with a barrier of under 15 meV between them count as one. Where two bands cross, the interpolation can make the crossing look like a valley.", "The sums count the calculated bands' states within 1.2 eV of the band edges, with BoltzTraP2's limit on the Fermi function's argument (fd._FD_XMAX) set to 60. For the second set, our script finds the mean squared velocity at each energy in bins of 0.005 meV, on up to eight randomly shifted k-meshes.", "BoltzTraP2 interpolated the bands from 614 k-points that symmetry leaves distinct, and misses further points near the edges by about 1 meV. The crystal's lattice planes lie up to 8.4 Å apart, so each k-point near a band edge was put on a line of 16 across the zone, at right angles to those planes. As a check, the sums were repeated with lines of half as many, and with a Fourier series that is smoother from one line to the next, each time with other random shifts. That changes the given tables of Seebeck coefficients and conductivities by 2% or less, with a coefficient's size taken as at least 86 μV/K and at most 500.", "The undoped values hang on the gap, and the coefficient above all on the assumption that electrons and holes have the same relaxation time. At 600 and 900 K they hold only for a perfect crystal, since a real one's defects can outnumber so few carriers. At 300 K so few carriers cross the gap that they aren't given.", "A null Seebeck coefficient at one doping is where the Fermi level would lie over 0.5 eV beyond the gap, which wasn't calculated.", "The highest power factor is sought among the dopings of 10¹⁷ to 10²¹ per cm³ that give the coefficient the carriers' own sign, and leave the Fermi level within 0.5 eV of the gap. At 600 and 900 K it is still rising at one of those limits. At 600 and 900 K its coefficient is under 100 μV/K in size, so the carriers' own conduction of heat would leave a poor thermoelectric.", "The remaining notes are on the crystal's structure and ground state.", "At its size, the gap in r²SCAN+rVV10 is typically 20 to 40% too narrow, by our tests, and can be under half the real one."]}, "run_times": {"this_property": ["r²SCAN single point, 2 runs (4 atoms): 4 s (100 k-points) and 7 s (392 k-points) on 4 vCPUs (AMD EPYC).", "r²SCAN single point with band energies, 2 runs (4 atoms, 242 k-points): 9 s (bands at 16 k-points) and 15 s (bands at 150 k-points) on 4 vCPUs (AMD EPYC).", "r²SCAN+SOC single point with band energies, 5 runs (4 atoms, 196 k-points): from 26 s (bands at 3 k-points) to 76 s (bands at 51 k-points) on 4 vCPUs, summing to 4.1 min.", "r²SCAN+SOC single point with band energies, 3 runs (4 atoms, 196 k-points): from 32 s (bands at 169 k-points) to 37 s (bands at 170 k-points) on 16 vCPUs (Intel Xeon), summing to 1.7 min.", "Gaussian-process model of a hybrid's correction to the bands, 3 runs: 1 to 2 s each on 4 vCPUs (AMD EPYC), summing to 4 s.", "HSE06+SOC single point with band energies, 2 runs (4 atoms, 50 k-points, light settings): 3.1 min (bands at 20 k-points) and 6.1 min (bands at 28 k-points) on 16 vCPUs (AMD EPYC).", "BoltzTraP2, band interpolation and Boltzmann transport, 3 runs (4 atoms, 8 bands): from 33 s to 49 s (both of those: 614 irreducible k-points) on 4 vCPUs (AMD EPYC), summing to 2.1 min.", "BoltzTraP2, band interpolation and search for valleys (4 atoms, 8 bands, 112 irreducible k-points): 19 s on 4 vCPUs (AMD EPYC).", "Together these used 3.4 vCPU-hours."]}}